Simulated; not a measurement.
{"formula": "Y6InAs2Te3", "space_group": "C2/m", "property": "orbital make-up of the electronic states", "method": {"name": "r²SCAN+rVV10, with Löwdin's projections of the states", "program": "our DFT code", "known_error": "In our tests on 61 crystals, our DFT code and VASP agreed within 0.05 eV on a centre and 1 point on a share nine times in ten, but another choice of orbitals often changes a share by 10 to 60% of itself, and typically moves a centre by 0.1 eV, or by 0.3 for an early metal's d and 0.7 for a metal's p."}, "notes": ["Our DFT code projects the states on free atoms' orbitals, made orthogonal by Löwdin's method, and our own script averages over energy, so counts and shares are approximate.", "A shell's centre is the mean energy of the middle 80% of its filled states, over all its element's atoms, and its marks are the means around their 10% and 90% points. Its count includes its share of the bonds, so a formally empty shell has one too.", "Energies are from the Fermi level, and states are counted down to −17 eV. A shell may have gaps between its marks, so its centre is a mean and needn't be a level. Weight in a distant band can pull a mark far out, and the centre too.", "Densities of states are of both spins, and are converged to about 5%, except beside narrow peaks and in dips. Those at the Fermi level are averaged over about 0.1 eV, so beside a steep edge they take in its tail.", "The rest of the states lies in shells that aren't named, such as most elements' outer s, or in no orbital, as between the atoms. Most metals' empty p shells aren't projected on, so their neighbours' counts and shares take in part of that weight.", "The d shell of Y is wide enough to take in part of the neighbours' states, so its weight in the filled states and at the Fermi level can be too high.", "These states are calculated without spin–orbit coupling, which would split In 5p and Te 5p."], "structure": {"cell": {"a": 18.735, "b": 4.201, "c": 8.692, "beta": 104.13}, "sites": [["Y", "4i", 0.1646, 0, 0.1041], ["Y", "4i", 0.174, 0, 0.5671], ["Y", "4i", 0.4929, 0, 0.7515], ["In", "2a", 0, 0, 0], ["As", "4i", 0.3317, 0, 0.6625], ["Te", "2c", 0, 0, 0.5], ["Te", "4i", 0.3335, 0, 0.1686]], "relaxed_in": "r²SCAN+rVV10", "starting_structure": "a calculated one from the Alexandria database"}, "values": {"filled_shells": {"Y 4d": {"electrons_per_atom": 2.0, "centre_eV": null, "lower_mark_eV": null, "upper_mark_eV": -0.5}, "In 5s": {"electrons_per_atom": 1.2, "centre_eV": -5.56, "lower_mark_eV": -6.4, "upper_mark_eV": -4.0}, "In 5p": {"electrons_per_atom": 2.5, "centre_eV": -1.24, "lower_mark_eV": -4.0, "upper_mark_eV": -0.5}, "As 4s": {"electrons_per_atom": 1.5, "centre_eV": -11.3, "lower_mark_eV": -11.5, "upper_mark_eV": -11.0}, "As 4p": {"electrons_per_atom": 4.0, "centre_eV": -3.22, "lower_mark_eV": -4.5, "upper_mark_eV": -2.5}, "Te 5s": {"electrons_per_atom": 1.6, "centre_eV": -12.43, "lower_mark_eV": -12.8, "upper_mark_eV": -11.9}, "Te 5p": {"electrons_per_atom": 4.6, "centre_eV": -4.06, "lower_mark_eV": -5.3, "upper_mark_eV": -2.8}}, "states_at_the_fermi_level_per_eV_per_atom": 0.31, "mean_states_per_eV_per_atom_in_ranges_from_the_fermi_level": {"−1.5 to 0 eV": 0.37, "−0.3 to 0 eV": 0.25, "0 to 0.3 eV": 0.37, "0 to 1.5 eV": 0.49}, "shares_at_the_fermi_level_percent": {"Y 4d": 76, "In 5p": 11, "Te 5p": 6, "As 4p": 3, "the rest": 5}, "states_at_the_fermi_level_per_eV_per_atom_of_its_element": {"Y 4d": 0.47, "In 5s": 0.003, "In 5p": 0.39, "As 4s": 0.003, "As 4p": 0.05, "Te 5s": 0.003, "Te 5p": 0.071}}, "ground_state": {"method": "r²SCAN+rVV10", "program": "our DFT code", "energy_above_hull_meV_per_atom": 48, "magnetic_order": "none"}, "notes_on_the_results": {"notes": ["Part of Y 4d lies far down, among the s bands, which pull its lower mark down to −8.5 eV, and can pull its centre too, which comes out at −2.98 eV, so neither is given as a value.", "Within 1.5 eV of the Fermi level the density of states, per eV and atom and averaged over about 0.1 eV, is highest (0.81) at the upper end of that range. Within 1.5 eV of the Fermi level it is lowest (0.15) at −1.45 eV."]}, "run_times": {"this_property": ["Our DFT code, r²SCAN+rVV10 single point with density of states (12 atoms, 405 k-points, 2,048-point k-mesh for the density of states): 1.9 min on 16 vCPUs (AMD EPYC)."]}}